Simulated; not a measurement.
{"formula": "KMnCl3", "space_group": "Pnma", "property": "altermagnetism and spin splitting", "method": {"name": "r²SCAN+U (U = 1.7 eV on Mn)", "program": "dft", "known_error": "Its classing of a given order agreed with a second analysis for all 137 antiferromagnets in our tests, and r²SCAN overstated the largest splitting by 40% in the one metal that we set against photoemission (Yang et al., arXiv:2405.12575)."}, "notes": ["In the calculated order, spins are opposed in all of the Mn–Mn pairs at 4.99 Å and in none at 6.98 Å. The real crystal's pattern can be another.", "The remaining notes are on the crystal's structure and ground state.", "In our tests on five chlorides and bromides, the gap in r²SCAN with a U was up to 1.5 eV too narrow.", "r²SCAN+U can choose the wrong magnetic order, or give one to a crystal that really has none."], "caution": "The crystal's structure or ground state is in some doubt; see the notes after the results.", "structure": {"cell": {"a": 7.136, "b": 9.994, "c": 6.98}, "sites": [["K", "4c", 0.0546, 0.25, 0.4852], ["Mn", "4a", 0, 0, 0], ["Cl", "4c", 0.4917, 0.25, 0.5687], ["Cl", "8d", 0.2068, 0.5349, 0.7055]], "relaxed_in": "r²SCAN+U (U = 1.7 eV on Mn)", "starting_structure": "a calculated one from the Materials Project"}, "values": {"is_altermagnet": true, "largest_spin_moment_within_a_sphere_μB": 4.49, "wave_type": "d", "mean_splitting_in_the_top_1_eV_of_filled_states_eV": 0.009, "mean_splitting_in_the_bottom_1_eV_of_empty_states_eV": 0.007, "largest_splitting_in_those_filled_states_eV": 0.069, "is_clearly_below_other_sorts_of_order": true, "best_other_order_less_best_altermagnet_meV_per_magnetic_atom": 4.5}, "measured": ["Measured: ordered moment 3.78 μB (orthorhombic, for Mn, 1.4 K).", "Measured: ordered moment 3.78 μB (β, for Mn, spiral magnetic structure).", "Measured: ordered moment 4.6 μB (α, for Mn)."], "ground_state": {"method": "r²SCAN+U", "program": "dft", "energy_above_hull_meV_per_atom": 5, "magnetic_order": "antiferromagnetic"}, "notes_on_the_results": {"notes": ["It is an altermagnet, of d-wave type. No translation or inversion takes one spin's atoms to the other's, but a twofold screw rotation does. So the two spins' bands are split, with a sign that changes across two surfaces through Γ. Of the orders that were searched, the best that isn't an altermagnet lies 4.5 meV per Mn higher. That compares the best order of each sort on the structure and k-points of the search's rougher runs, and so leaves out what each gains by relaxing. An order that alternates from cell to cell is no altermagnet. For each of the 7 distinct ways to double the cell, the one that is most like this order was also run, with no atom moved from this order's own relaxed structure. The lowest of those, which alternates across the (010) planes, lies 4.5 meV per Mn higher. The energy that is given for the best other order counts the lowest of the doubled cells too.", "The splittings leave out spin–orbit coupling, and are between each band and the same band of the other spin at its k-point. A mean splitting is over a mesh of 251 k-points that is skewed to keep off the planes where symmetry allows no splitting. The largest splitting found in the top 1 eV of the filled states is 0.069 eV, between −1.04 and −0.97 eV from the valence top, at a point near k = (0.33, 0.28, 0.18). Bands are paired in order of energy, which understates a splitting where they cross. Here k is in the reciprocal axes of the conventional cell.", "The remaining notes are on the crystal's structure and ground state.", "The crystal lies 5 meV per atom above another structure of this formula, one from the Materials Project in space group Pnma too but with its atoms arranged differently."]}, "run_times": {"this_property": ["r²SCAN+U single point with band energies (20 atoms, 72 k-points, bands at 125 k-points, spin-polarised): 57 s on 16 vCPUs (AMD EPYC).", "r²SCAN+U single point, 8 runs (spin-polarised): from 18 s to 46 s (both of those: 40 atoms, 32 k-points) on 16 vCPUs (AMD EPYC), summing to 4.5 min.", "Together these used 87 vCPU-minutes."]}}